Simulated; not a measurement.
{"formula": "MgH2", "space_group": "P4_2/mnm", "property": "the gap in a hybrid made for molecules, with unscreened exchange at long range", "method": {"name": "a long-range corrected hybrid, starting from the crystal as relaxed in r²SCAN", "program": "dft", "settings": {"hybrid": "CAM-B3LYP"}, "run_in": "CAM-B3LYP", "as_run": ["The DFT code calculated the crystal as relaxed in r²SCAN, with no atom moved, in CAM-B3LYP, which has 19% exact exchange at short range and 65% at long range, with parameters fitted to molecules."], "in_general": "CAM-B3LYP (Yanai et al., 2004) and LC-ωPBE (Vydrov and Scuseria, 2006) lack a crystal's screening. Spin–orbit coupling and zero-point motion are left out. Allowing for those, in our tests CAM-B3LYP's gaps were 1 to 3 eV too wide in semiconductors and main-group oxides, and LC-ωPBE's 4 to 5, reaching 5 and 7 with partly filled d shells. CAM-B3LYP was within about 1 eV in alkali halides and alkaline-earth fluorides. The DFT code gives the levels and the moments. Our own scripts find the band edges, taking levels between the k-mesh's points from a like hybrid of shorter range."}, "notes": ["The DFT code calculated the crystal as relaxed in r²SCAN, with no atom moved, in CAM-B3LYP, which has 19% exact exchange at short range and 65% at long range, with parameters fitted to molecules."], "values": {"band_gap_by_CAM-B3LYP_in_eV": 8.08}, "structure": {"cell": {"a": 4.484, "c": 2.997}, "sites": [["Mg", "2a", 0, 0, 0], ["H", "4f", 0.3047, 0.3047, 0]], "relaxed_in": "r²SCAN", "starting_structure": "a measured one from the Crystallography Open Database"}, "notes_on_the_results": {"notes": ["Band gap (CAM-B3LYP): 8.08 eV, indirect, from a point near k = (0.14, 0.14, 0.04) to a point near k = (0.4, 0.4, 0.5). The least direct gap is 9.07 eV, at a point near k = (0.36, 0.36, 0.5). r²SCAN's own gap is 4.38 eV, and its least direct gap is 5.26 eV. Here k is in the reciprocal axes of the conventional cell."]}, "run_times": {"this_calculation": ["CAM-B3LYP single point (6 atoms, 108 k-points): 7 s on 16 vCPUs (AMD EPYC).", "The DFT code, double-range-separated hybrid single point with band energies (6 atoms, 108 k-points, bands at 6 k-points): 7 s on 16 vCPUs (Intel Xeon).", "Together these used 3.7 vCPU-minutes."]}}